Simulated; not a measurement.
{"formula": "V5O12", "space_group": "P2_1/c", "property": "relaxed structure and formation energy", "method": {"name": "r²SCAN+U (U = 1 eV on V)", "program": "dft", "known_error": "On oxides and halides with a U in our tests, it missed measured formation enthalpies by 0.03 eV per atom and volumes by 1% on average. Its competing phases and elements may have used one too. Put on one zero, their energies agreed within 0.13 meV per atom in nine of ten, but about one magnetic run in fifty ended in another state."}, "notes": ["The hull is built from a list of measured and predicted phases of these elements, in the same method. Most of those were relaxed by a learned potential and then loosely by DFT, which in a few left the potential's cell as it was.", "The energies of the metals with a U, and of O₂, F₂ and Cl₂, each have a shift that is fitted to measured formation enthalpies.", "A label such as V1 counts that element's sites, in the structure's order.", "The formation energy is relative to V's fitted energy and O₂'s fitted energy.", "The relaxed crystal is itself among the listed phases, one from the Materials Project.", "In our tests on six oxides and oxyhalides of Ti or V with one d electron, the gap in r²SCAN with a U was 0.1 to 0.7 eV too narrow in three, but about 0.8 too wide in the three whose measured gaps are only 0.1 to 0.2 eV.", "r²SCAN+U can choose the wrong magnetic order, or give one to a crystal that really has none.", "A U can give moments to a compound with one d electron that really has none, as it does the metal SrVO₃, and VO₂, whose ions really pair."], "caution": "Some of these results are doubtful; see the notes after them.", "values": {"formation_energy_eV_per_atom": -2.299, "energy_above_hull_meV_per_atom": 28, "band_gap_eV": 0.71, "gap_is_direct": false, "least_direct_gap_eV": 0.74, "density_g_per_cm3": 2.97, "volume_Å3_per_atom": 14.71, "magnetic_order": "ferromagnetic", "kind_of_order_is_decided_in_this_method": false, "net_moment_μB_per_formula_unit": 1.0, "dimensions_of_bonding": 3, "is_polar": false, "nearest_neighbours_Å": {"V–O": 1.63}, "neighbours": {"V1, V3 and V5": "4 O at 1.63 to 1.81 Å [VO₄ tetrahedron]", "V2": "6 O at 1.75 to 2.01 Å [VO₆ octahedron, uneven bonds, angles 85 to 95°]", "V4": "6 O at 1.72 to 2.15 Å [VO₆ octahedron, uneven bonds, angles 82 to 99°]", "O1, O3, O9 and O12": "2 V (1 at 1.67 to 1.69 and 1 at 1.91 to 1.94 Å) (143 to 151° apart)", "O2, O6, O8 and O10": "2 V at 1.71 to 1.90 Å (146 to 156° apart)", "O4 and O5": "2 V (1 at 1.63 to 1.66 and 1 at 2.01 to 2.15 Å) (173 to 174° apart)", "O7": "2 V at 1.68 and 1.91 Å (170° apart)", "O11": "2 V at 1.77 Å (178° apart)"}, "shortest_distances_of_other_pairs_Å": {"V–V": 3.42}, "lowest_mixture_of_other_formulas": [{"formula": "V2O5", "space_group": "P4/n", "share_of_atoms": 0.721, "formation_energy_eV_per_atom": -2.296, "structure_is_from": "our own calculations"}, {"formula": "V6O13", "space_group": "Cm", "share_of_atoms": 0.279, "formation_energy_eV_per_atom": -2.406, "structure_is_from": "the Materials Project"}], "energy_above_that_mixture_meV_per_atom": 28}, "structure": {"cell": {"a": 8.919, "b": 8.957, "c": 15.287, "beta": 124.99}, "sites": [["V", "4e", 0.0394, 0.1192, 0.1414], ["V", "4e", 0.1311, 0.5316, 0.8751], ["V", "4e", 0.242, 0.6226, 0.1395], ["V", "4e", 0.3861, 0.5238, 0.6297], ["V", "4e", 0.4764, 0.2485, 0.9978], ["O", "4e", 0.0321, 0.2, 0.6677], ["O", "4e", 0.0696, 0.4932, 0.7459], ["O", "4e", 0.0613, 0.5949, 0.1441], ["O", "4e", 0.1953, 0.5713, 0.022], ["O", "4e", 0.1511, 0.5737, 0.4713], ["O", "4e", 0.2283, 0.0919, 0.1349], ["O", "4e", 0.3015, 0.1299, 0.4397], ["O", "4e", 0.302, 0.6935, 0.6648], ["O", "4e", 0.3253, 0.666, 0.9104], ["O", "4e", 0.4273, 0.5071, 0.2415], ["O", "4e", 0.4346, 0.11, 0.0642], ["O", "4e", 0.4947, 0.1713, 0.9033]], "relaxed_in": "r²SCAN+U (U = 1 eV on V)", "before_relaxation": {"source": "a calculated one from the Materials Project", "space_group": "P2_1/c", "cell": {"a": 8.984, "b": 9.116, "c": 15.501, "beta": 124.81}, "sites": [["V", "4e", 0.0268, 0.1111, 0.1391], ["V", "4e", 0.131, 0.5296, 0.8776], ["V", "4e", 0.25, 0.6177, 0.1413], ["V", "4e", 0.3773, 0.5195, 0.6242], ["V", "4e", 0.464, 0.2462, 0.9897], ["O", "4e", 0.0162, 0.209, 0.6667], ["O", "4e", 0.0889, 0.502, 0.7488], ["O", "4e", 0.0888, 0.5808, 0.1639], ["O", "4e", 0.1767, 0.5563, 0.019], ["O", "4e", 0.1794, 0.5618, 0.4655], ["O", "4e", 0.1994, 0.0917, 0.1155], ["O", "4e", 0.2699, 0.1508, 0.4305], ["O", "4e", 0.2878, 0.6933, 0.6508], ["O", "4e", 0.3499, 0.6435, 0.9339], ["O", "4e", 0.4543, 0.5169, 0.2398], ["O", "4e", 0.4553, 0.1198, 0.076], ["O", "4e", 0.4758, 0.1604, 0.8942]]}}, "notes_on_the_results": {"notes": ["DFT reaches this structure both by itself and after a learned potential has taken the relaxation's first steps. No distortion of lower symmetry was looked for, except any that an order of spins or orbitals brings, so the crystal may be unstable against one.", "Through their 4 O, V1, V3 and V5 each share corners with 4 V (V–O–V 143 to 178°). Through their 6 O, V2 and V4 each share corners with 6 V (V–O–V 143 to 178°).", "The V₂O₅ in the mixture lies 11 meV per atom below a measured form, which is in space group Pmmn (COD 2020756).", "Another structure of this formula, one from the Materials Project in space group C2, lies 22 meV per atom above the crystal.", "The magnetic order is undecided, since the lowest states are too close to rank with confidence.", "Occupations of the d shells' natural orbitals, out of 1 for each spin, with U = 1 eV on V: V1, majority 0.37, 0.33 × 2, 0.32, 0.29 and minority 0.36, 0.33, 0.32, 0.29, 0.28; V2, majority 0.91, 0.34, 0.29, 0.24 × 2 and minority 0.30, 0.28, 0.19 × 2, 0.12; V3, majority 0.36, 0.34, 0.33, 0.31, 0.30 and minority 0.35, 0.34, 0.31, 0.29 × 2; V4, majority 0.36, 0.35, 0.30, 0.29, 0.28 and minority 0.36, 0.34, 0.29, 0.28, 0.26. Other sites are left out.", "The electrons with a U may settle in several states, and this is the lowest that a search found in this cell.", "The band gap is indirect, from the zone-boundary point k = (0.5, 0.5, −0.5) to a point near k = (0, 0.41, 0). Both edges of the gap belong to the majority spin. The least direct gap within one spin lies at a point near k = (0, 0.47, 0). Here k is in the reciprocal axes of the conventional cell."]}, "run_times": {"relaxation_and_ground_state": ["The learned potential PET-OMat, first guess at the structure, which DFT may not use (68 atoms): 14 s on 4 vCPUs (Intel Xeon).", "r²SCAN+U single point, 3 runs (68 atoms, spin-polarised): from 4 s (12 k-points) to 7 s (64 k-points) on one H100 GPU, summing to 15 s.", "r²SCAN+U single point, 19 runs: from 16 s (68 atoms, 24 k-points, light settings) to 7.8 min (136 atoms, 24 k-points, spin-polarised) on 16 vCPUs (AMD EPYC), summing to 42 min.", "r²SCAN+U single point, 4 runs (68 atoms, spin-polarised): from 45 s (8 k-points, light settings) to 4.4 min (36 k-points) on 4 vCPUs, summing to 8.4 min.", "r²SCAN+U search for the lowest filling of the orbitals, 2 runs (68 atoms, 4 k-points, spin-polarised, light settings): 16 to 19 s each on one H100 GPU.", "r²SCAN+U search for the lowest filling of the orbitals (68 atoms, 4 k-points, spin-polarised, light settings): 2.6 min on 4 vCPUs (Intel Xeon Platinum 8488C).", "r²SCAN+U relaxation, 3 runs (68 atoms): from 68 s (96 k-points, 2 steps) to 2.2 min (24 k-points, spin-polarised, 12 steps) on 16 vCPUs, summing to 5.3 min.", "r²SCAN+U relaxation, 2 runs (68 atoms): 6 s (24 k-points, 10 steps) and 8 s (12 k-points, spin-polarised, 11 steps) on one H100 GPU.", "r²SCAN+U single point with band energies, 3 runs (68 atoms, 36 k-points, spin-polarised): from 52 s (bands at 10 k-points) to 2.3 min (bands at 32 k-points) on 16 vCPUs (AMD EPYC), summing to 5.4 min.", "Together these used 15 vCPU-hours and 64 s of an H100."]}}